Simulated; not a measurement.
{"formula": "Bi4Si3O12", "space_group": "I-43d", "property": "the electronic and static permittivities, Born charges and optical vibrations at Γ", "method": {"name": "the dielectric response, starting from the crystal as relaxed in revPBE", "program": "our DFT code", "run_in": "revPBE", "as_run": ["Our DFT code calculated the response to a field and the vibrations at Γ by perturbation theory in revPBE, for the relaxed crystal."], "by_quantity": ["birefringence: revPBE, of the electrons alone, at long wavelengths; in size", "refractive index: revPBE, of the electrons alone, at long wavelengths"], "in_general": "Perturbation theory gives the electronic permittivity and, except in most magnets, the Born charges. Where it can't take the ground state's functional, another stands in. Harmonic vibrations give the ions' part. Against measurements, r²SCAN's electronic permittivity was typically 5% off (HSE06's 2%), at worst 31% high or 66% low, and the top frequency 3%. Across 120 crystals, r²SCAN's static permittivity was typically 4% off below 20, and 21% above. Our DFT code gives the electrons' response and force constants. A repeat uses VASP. Our own scripts take slopes where runs give only forces or Berry phases, impose symmetry and sum rules, find the modes, and apply Gonze and Lee's formulas."}, "notes": ["Our DFT code calculated the response to a field and the vibrations at Γ by perturbation theory in revPBE, for the relaxed crystal."], "structure": {"cell": {"a": 10.587}, "sites": [["Bi", "16c", 0.0891, 0.0891, 0.0891], ["Si", "12a", 0.375, 0, 0.25], ["O", "48e", 0.0398, 0.1168, 0.6906]], "relaxed_in": "revPBE", "starting_structure": "a measured one from the Crystallography Open Database"}, "values": {"electronic_permittivity": 4.07, "static_permittivity": 16.1, "refractive_index": 2.019, "birefringence": 0, "lowest_optical_vibration_at_Γ_in_cm⁻¹": 46, "highest_vibration_at_Γ_without_the_longitudinal_shift_in_cm⁻¹": 931, "highest_vibration_at_Γ_with_the_longitudinal_shift_in_cm⁻¹": 933}, "notes_on_the_results": {"notes": ["Electronic permittivity ε∞, with the ions held: 4.07. Well below the gap and above the vibrations, the mean gives a refractive index of 2.019.", "Born charges in e, as means over directions: Bi +4.13 (principal values +3.34, +4.53 and +4.53), Si +3.69, O −2.30 (principal values −3.58, −2.24 and −1.08).", "Static permittivity, with the ions free and the cell held: 16.1. Of the 12.0 that the ions add to the mean, 6.38 comes from the vibration at 152 cm⁻¹ (kinetic energy 66% O, 18% Si and 16% Bi) and 1.35 from that at 56 cm⁻¹ (87% Bi). The polar vibrations' mean frequency, weighted by what each adds and taken over inverse squares, is 122 cm⁻¹.", "Optical vibrations at Γ, without the longitudinal shift, run from 46 to 931 cm⁻¹, and number 111. The lowest one's kinetic energy is 85% Bi and 13% O, and the highest one's 61% O and 39% Si. With the field that a long polar wave brings, the highest frequency in any direction is 933 cm⁻¹."]}, "run_times": {"this_calculation": ["Our DFT code, revPBE DFPT Γ-point phonons, permittivity and Born charges with their ground state (38 atoms, 3×3×3 k-mesh): 5.0 min on 16 vCPUs (AMD EPYC)."]}}